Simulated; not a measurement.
{"formula": "DySBr", "space_group": "Pmmn", "property": "Seebeck coefficient against doping and temperature", "of": {"carriers": "holes"}, "method": {"name": "Boltzmann equation at a constant relaxation time, on HSE06's bands without spin–orbit coupling, as our own script fitted them to its levels and r²SCAN's", "program": "Our DFT code and BoltzTraP2 26.3.1", "known_error": "In our only tests with gaps over 1 eV in r²SCAN, on three oxides and TiCoSb, whose gaps reach 2.2 eV, it fell short of all 14 measured coefficients, typically by a third. Those tests were with spin–orbit coupling."}, "notes": ["BoltzTraP2 interpolated the bands from 410 k-points that symmetry leaves distinct, and misses further points near the edges by about 2 meV.", "Each mass is that of one parabolic band with as many holes and the same conductivity or Seebeck coefficient.", "While one sign of carrier conducts, the coefficient depends on how the relaxation time changes with energy, and not on its length. The second set of values has scattering in proportion to the density of states, which in doped crystals missed measurements by more, nearly always falling short, and sometimes had the wrong sign.", "Doping only moves the Fermi level in the static crystal's bands, which is crude at 10²¹ per cm³. Phonon drag and polarons are left out, and whether the crystal can be so doped or so heated isn't calculated.", "The remaining notes are on the crystal's structure and ground state.", "Dy is calculated as trivalent, with its 4f electrons held in the core, so their moment and levels are left out. Its PAW file is pslibrary's, regenerated with an added f projector that was set by agreement with VASP.", "The gap in r²SCAN+rVV10 is usually too narrow, but the 4f levels that are left out, above all Pr's and Tb's, can really lie inside a wide gap, and make the real one narrower still."], "caution": "Some of these results are doubtful; see the notes after them.", "values": {"net_doping_per_cm3": [1e+18, 1e+19, 1e+20, 1e+21], "seebeck_coefficient_microvolt_per_K": {"300 K": [508, 311, 126, 42], "600 K": [598, 401, 212, 89], "900 K": [673, 475, 283, 135]}, "seebeck_coefficient_with_scattering_by_density_of_states_microvolt_per_K": {"300 K": [459, 265, 91, -14], "600 K": [540, 343, 151, 0], "900 K": [596, 398, 203, 33]}, "seebeck_coefficient_by_axis_microvolt_per_K": {"a": {"300 K": [522, 326, 151, 47], "600 K": [636, 439, 251, 106], "900 K": [709, 511, 318, 153]}, "b": {"300 K": [505, 308, 121, 35], "600 K": [587, 389, 198, 73], "900 K": [655, 457, 265, 117]}, "c": {"300 K": [461, 267, 124, 197], "600 K": [725, 531, 372, 242], "900 K": [846, 649, 454, 255]}}, "conductivity_over_relaxation_time_1e18_per_ohm_m_s": {"300 K": [0.056, 0.55, 5.0, 29], "600 K": [0.044, 0.44, 4.1, 25], "900 K": [0.033, 0.32, 3.1, 22]}, "conductivity_over_relaxation_time_by_axis_1e18_per_ohm_m_s": {"a": {"300 K": [0.028, 0.28, 2.8, 29], "600 K": [0.028, 0.28, 2.8, 24], "900 K": [0.025, 0.25, 2.4, 21]}, "b": {"300 K": [0.14, 1.4, 12, 56], "600 K": [0.1, 1.0, 9.3, 49], "900 K": [0.071, 0.7, 6.6, 41]}, "c": {"300 K": [0.0014, 0.013, 0.085, 1.6], "600 K": [0.0013, 0.013, 0.13, 2.6], "900 K": [0.0021, 0.021, 0.22, 3.0]}}, "fermi_level_below_the_valence_band_top_eV": {"300 K": [-0.09, -0.03, 0.05, 0.24], "600 K": [-0.24, -0.12, 0.01, 0.21], "900 K": [-0.42, -0.25, -0.06, 0.17]}, "conductivity_mass_in_electron_masses": {"300 K": [0.51, 0.51, 0.56, 0.97], "600 K": [0.64, 0.65, 0.69, 1.1], "900 K": [0.87, 0.87, 0.92, 1.3]}, "seebeck_mass_in_electron_masses": {"300 K": [1.1, 1.1, 1.0, 1.4], "600 K": [1.1, 1.1, 1.1, 1.6], "900 K": [1.3, 1.3, 1.4, 1.8]}, "highest_power_factor_over_relaxation_time_1e10_W_per_m_K2_s": {"300 K": 8.5, "600 K": 20, "900 K": 39}, "doping_at_that_power_factor_per_cm3": {"300 K": 6e+19, "600 K": 3e+20, "900 K": 1e+21}, "seebeck_coefficient_at_that_power_factor_microvolt_per_K": {"300 K": 163, "600 K": 132, "900 K": 135}, "gap_of_these_bands_eV": 3.75}, "structure": {"origin_choice": 2, "cell": {"a": 4.049, "b": 5.351, "c": 7.995}, "sites": [["Dy", "2a", 0.25, 0.25, 0.1414], ["S", "2b", 0.25, 0.75, 0.0886], ["Br", "2b", 0.25, 0.75, 0.6163]], "relaxed_in": "r²SCAN+rVV10", "starting_structure": "a calculated one from the Materials Project"}, "ground_state": {"method": "r²SCAN+rVV10", "program": "our DFT code", "energy_above_hull_meV_per_atom": 0, "magnetic_order_without_4f_moments": "none"}, "notes_on_the_results": {"notes": ["The bands are r²SCAN's, corrected by a fit to HSE06's own levels at 62 k-points. Near the edges the fit misses a point that is left out of it by about 1 meV, on average.", "The bands have a gap of 3.75 eV, against a gap of 3.17 eV in r²SCAN. The 4f electrons of Dy are held in the core. That leaves out their moments, which would scatter the carriers, and their levels, which may lie in the gap and trap them.", "Within 0.3 eV of their top, the valence bands have maxima at Γ (one valley), at Γ (one valley, 0.11 eV lower), at a point near k = (0, 0.36, 0.5) (2 valleys, 0.27 eV lower) and at a point near k = (0.17, 0.24, 0) (4 valleys, 0.29 eV lower). Here k is in the reciprocal axes of the conventional cell. Valleys with a barrier of under 15 meV between them count as one.", "These bands leave out spin–orbit coupling, which our DFT code can't give with the PAW files that we made to hold 4f in the core. It would change the coefficient wherever it splits or moves a band's edge. In VASP's r²SCAN, the bands have a gap of 3.15 eV with it, and a gap of 3.21 eV without.", "The values without an axis are for grains of all orientations side by side. It can conduct under 5% as well along c as it does at best, so the coefficient there is of little use.", "The highest power factor is sought among the dopings of 10¹⁷ to 10²¹ per cm³ that give the coefficient the carriers' own sign, and leave the Fermi level within 0.5 eV of the gap. At 900 K it is still rising at one of those limits."]}, "run_times": {"this_property": ["Our DFT code, r²SCAN single point, 2 runs (6 atoms): 6 s (48 k-points) and 9 s (240 k-points) on 4 vCPUs (Intel Xeon).", "Our DFT code, r²SCAN single point with band energies, 9 runs (6 atoms, 48 k-points): from 5 s (bands at 4 k-points) to 22 s (bands at 84 k-points) on 4 vCPUs, summing to 82 s.", "Gaussian-process model of a hybrid's correction to the bands, 3 runs: 1 to 2 s each on 4 vCPUs (AMD EPYC), summing to 4 s.", "Our DFT code, HSE06 single point with band energies, 2 runs (6 atoms, 32 k-points, light settings): 69 s (bands at 28 k-points) and 74 s (bands at 20 k-points) on 16 vCPUs (AMD EPYC).", "BoltzTraP2, band interpolation and Boltzmann transport (6 atoms, 9 bands, 410 irreducible k-points): 18 s on 4 vCPUs (AMD EPYC).", "BoltzTraP2, band interpolation and search for valleys (6 atoms, 9 bands, 410 irreducible k-points): 15 s on 4 vCPUs (AMD EPYC).", "Together these used 47 vCPU-minutes."]}}